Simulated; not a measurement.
{"formula": "LiBiCdF6", "space_group": "P-31c", "property": "spin–orbit splittings at the band edges", "method": {"name": "r²SCAN with spin–orbit coupling", "program": "dft", "known_error": "In our tests on 11 semiconductors with no atom heavier than tellurium, r²SCAN's split-off energies were typically 5% under the measured ones (in Carrier and Wei, arXiv:cond-mat/0403409), while its gaps are usually too narrow, and its spin splittings have had only one test against measurement (Sakano et al., arXiv:1205.3005)."}, "notes": ["The bands, and so the gap, were made self-consistent with spin–orbit coupling, with no atom moved.", "The crystal has an inversion, which with time reversal keeps every level twofold, so no band's spins are split.", "Coordinates of k are in the reciprocal axes of the conventional cell.", "The remaining notes are on the crystal's structure and ground state.", "Without spin–orbit coupling, the gap in r²SCAN of a compound of Pb, Bi or Po can be far wider than the real one, as it is in PbTe and Bi₂Te₃.", "With spin–orbit coupling a gap in r²SCAN is usually too narrow, so it needn't be nearer the real one than the gap without."], "values": {"r²SCAN_gap_without_the_coupling_eV": 4.63, "r²SCAN_gap_with_the_coupling_eV": 4.08, "valence_top_at": "near k = (0.33, 0.33, 0.43)", "conduction_bottom_at": "Γ", "valence_spin_splitting_meV": 0, "valence_spin_splitting_coefficient_α_eV_Å": 0, "conduction_spin_splitting_meV": 0, "conduction_spin_splitting_coefficient_α_eV_Å": 0}, "structure": {"cell": {"a": 5.427, "c": 9.961}, "sites": [["Li", "2c", "1/3", "2/3", 0.25], ["Bi", "2b", 0, 0, 0], ["Cd", "2d", "2/3", "1/3", 0.25], ["F", "12i", 0.0255, 0.3533, 0.1338]], "relaxed_in": "r²SCAN", "starting_structure": "a calculated one from the Alexandria database"}, "ground_state": {"method": "r²SCAN", "program": "dft", "energy_above_hull_meV_per_atom": 58, "magnetic_order": "none"}, "notes_on_the_results": {"notes": ["Without the coupling, neither edge is a threefold level that lies clear of the other bands, so no split-off energy is given."]}, "run_times": {"this_property": ["r²SCAN+SOC single point with band energies (18 atoms, 48 k-points, with a search for the band edges over many further k-points): 18 s on 16 vCPUs (Intel Xeon)."]}}